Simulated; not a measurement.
{"formula": "Cr2Rh2N", "space_group": "R-3m", "property": "orbital make-up of the electronic states", "method": {"name": "r²SCAN, with Löwdin's projections of the states", "program": "our DFT code", "known_error": "In our tests on 61 crystals, our DFT code and VASP agreed within 0.05 eV on a centre and 1 point on a share nine times in ten, but another choice of orbitals often changes a share by 10 to 60% of itself, and typically moves a centre by 0.1 eV, or by 0.3 for an early metal's d and 0.7 for a metal's p."}, "notes": ["Our DFT code projects the states on free atoms' orbitals, made orthogonal by Löwdin's method, and our own script averages over energy, so counts and shares are approximate.", "A shell's centre is the mean energy of the middle 80% of its filled states, over all its element's atoms, and its marks are the means around their 10% and 90% points. Its count includes its share of the bonds, so a formally empty shell has one too.", "What a shell has below the lowest energy that is counted, as in the 2s bands of N, O and F, is left out, so its count can be short.", "Energies are from the Fermi level, and states are counted down to −12 eV. A shell may have gaps between its marks, so its centre is a mean and needn't be a level. Weight in a distant band can pull a mark far out, and the centre too.", "Densities of states are of both spins, and are converged to about 5%, except beside narrow peaks and in dips. Those at the Fermi level are averaged over about 0.1 eV, so beside a steep edge they take in its tail.", "The rest of the states lies in shells that aren't named, such as most elements' outer s, or in no orbital, as between the atoms. Most metals' empty p shells aren't projected on, so their neighbours' counts and shares take in part of that weight.", "The remaining notes are on the crystal's structure and ground state.", "A non-collinear magnetic order, of which none was calculated, may be lower.", "r²SCAN can give a metal moments that are too large, or that the real one lacks, and can choose the wrong order."], "caution": "The crystal's structure or ground state is in some doubt; see the notes after the results.", "values": {"filled_shells": {"Cr 3d": {"electrons_per_atom": 4.7, "centre_eV": -2.75, "lower_mark_eV": -6.2, "upper_mark_eV": -0.6}, "Rh 4d": {"electrons_per_atom": 8.2, "centre_eV": -2.89, "lower_mark_eV": -5.0, "upper_mark_eV": -0.8}, "N 2p": {"electrons_per_atom": 4.1, "centre_eV": -5.9, "lower_mark_eV": -7.7, "upper_mark_eV": -2.6}}, "states_at_the_fermi_level_per_eV_per_atom": 0.71, "mean_states_per_eV_per_atom_in_ranges_from_the_fermi_level": {"−1.5 to 0 eV": 0.97, "−0.3 to 0 eV": 0.72, "0 to 0.3 eV": 0.66, "0 to 1.5 eV": 0.77}, "shares_at_the_fermi_level_percent": {"Rh 4d": 51, "Cr 3d": 39, "N 2p": 3, "the rest": 6}, "states_at_the_fermi_level_per_eV_per_atom_of_its_element": {"Cr 3d": 0.69, "Rh 4d": 0.91, "N 2p": 0.12}}, "structure": {"cell": {"a": 2.736, "c": 26.636}, "sites": [["Cr", "6c", 0, 0, 0.3795], ["Rh", "6c", 0, 0, 0.1233], ["N", "3a", 0, 0, 0]], "relaxed_in": "r²SCAN", "starting_structure": "a calculated one, made by putting other elements into a structure from the Materials Project or the Crystallography Open Database and relaxing it with the learned potential PET-OMat"}, "ground_state": {"method": "r²SCAN", "program": "our DFT code", "energy_above_hull_meV_per_atom": 134, "magnetic_order": "antiferromagnetic"}, "notes_on_the_results": {"notes": ["Within 1.5 eV of the Fermi level the density of states, per eV and atom and averaged over about 0.1 eV, is highest (1.29) at −1.35 eV. Within 1.5 eV of the Fermi level it is lowest (0.64) at +0.10 eV.", "The remaining notes are on the crystal's structure and ground state.", "In its magnetic order, a distortion strains the crystal by up to 0.6% and shifts atoms by up to 0.05 Å, which is averaged out in the structure that is given."]}, "run_times": {"this_property": ["Our DFT code, r²SCAN single point with density of states (20 atoms, 224 k-points, 1,344-point k-mesh for the density of states, spin-polarised): 1.8 min on 16 vCPUs (AMD EPYC)."]}}